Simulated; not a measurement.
{"formula": "Mn2Al3Si3O11(OH)3", "space_group": "P2_1/m", "property": "the elastic constants, and the bulk, shear and Young's moduli", "method": {"name": "small strains, starting from the crystal as relaxed in r²SCAN+D3", "program": "our DFT code", "run_in": "r²SCAN+D3", "as_run": ["Our DFT code strained the relaxed crystal, in r²SCAN+D3."], "in_general": "The cell is strained slightly along each independent direction, its atoms are relaxed, and the elastic constants are read from the stresses, in the ground state's own method and magnetic order. The moduli are Hill's means for a dense polycrystal at 0 K. They say how a perfect crystal gives at first, and nothing of when it yields or breaks. Our DFT code, VASP or ABINIT gives the forces and stresses, and our own scripts fit the constants to them. Outside our DFT code they also relax the atoms, and they correct VASP's stress for its cutoff.", "caveats": ["This is ideal sursassite. The mineral also holds some Ca, Mg and Fe."]}, "notes": ["Our DFT code strained the relaxed crystal, in r²SCAN+D3."], "caution": "Some of these results are doubtful; see the notes after them.", "structure": {"cell": {"a": 8.606, "b": 5.728, "c": 9.644, "beta": 109.08}, "sites": [["Mn", "2e", 0.2455, 0.25, 0.3279], ["Mn", "2e", 0.3355, 0.25, 0.6878], ["Al", "2a", 0, 0, 0], ["Al", "2b", 0.5, 0, 0], ["Al", "2c", 0, 0, 0.5], ["H", "2e", 0.055, 0.25, 0.7336], ["H", "2e", 0.2091, 0.25, 0.9689], ["H", "2e", 0.4462, 0.25, 0.1768], ["Si", "2e", 0.6555, 0.25, 0.4878], ["Si", "2e", 0.7068, 0.25, 0.8055], ["Si", "2e", 0.807, 0.25, 0.1945], ["O", "2e", 0.0591, 0.25, 0.6316], ["O", "2e", 0.0889, 0.25, 0.9237], ["O", "2e", 0.4115, 0.25, 0.0673], ["O", "2e", 0.4922, 0.25, 0.3501], ["O", "2e", 0.5722, 0.25, 0.8938], ["O", "2e", 0.589, 0.25, 0.6318], ["O", "2e", 0.9118, 0.25, 0.0815], ["O", "2e", 0.9508, 0.25, 0.3602], ["O", "4f", 0.1847, 0.5157, 0.1691], ["O", "4f", 0.2288, 0.5132, 0.5004], ["O", "4f", 0.309, 0.5215, 0.8316]], "relaxed_in": "r²SCAN+D3", "starting_structure": "a measured one from the Crystallography Open Database"}, "values": {"bulk_modulus_in_GPa": 149, "shear_modulus_in_GPa": 86, "Young's_modulus_in_GPa": 216}, "notes_on_the_results": {"notes": ["Elastic constants in GPa (atoms relaxed under strains of about 1%, x along a and y in the plane of a and b, averaged over magnetic domains): C₁₁ = 240, C₁₂ = 97.5, C₁₃ = 88.7, C₂₂ = 307, C₂₃ = 72.1, C₃₃ = 291, C₄₄ = 69.0, C₅₅ = 85.8, C₆₆ = 94.3, C₁₅ = 22.8, C₂₅ = 15.5, C₃₅ = −2.6, C₄₆ = 16.2.", "A polycrystal, by Hill's mean: bulk modulus 149 GPa, shear modulus 86.0 GPa, Young's modulus 216 GPa, Poisson's ratio 0.26."], "on_the_method": {"caveats": ["D3's coefficients change steeply with this crystal's size, which may have given it a false cell, energy, modulus or magnetic order."]}}, "run_times": {"this_calculation": ["Our DFT code, r²SCAN+D3 relaxation in a fixed cell for the elastic constants, 13 runs (100 atoms, 24 k-points, spin-polarised): from 89 s (5 steps) to 2.6 min (6 steps) on 16 vCPUs, summing to 28 min."]}}